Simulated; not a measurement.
{"formula": "ScMgZrRu", "space_group": "P4mm", "property": "orbital make-up of the electronic states", "method": {"name": "r²SCAN, with Löwdin's projections of the states", "program": "our DFT code", "known_error": "In our tests on 61 crystals, our DFT code and VASP agreed within 0.05 eV on a centre and 1 point on a share nine times in ten, but another choice of orbitals often changes a share by 10 to 60% of itself, and typically moves a centre by 0.1 eV, or by 0.3 for an early metal's d and 0.7 for a metal's p."}, "notes": ["Our DFT code projects the states on free atoms' orbitals, made orthogonal by Löwdin's method, and our own script averages over energy, so counts and shares are approximate.", "A shell's centre is the mean energy of the middle 80% of its filled states, over all its element's atoms, and its marks are the means around their 10% and 90% points. Its count includes its share of the bonds, so a formally empty shell has one too.", "Energies are from the Fermi level, and states are counted down to −12 eV, or −17 for Sc 3d and Zr 4d. A shell may have gaps between its marks, so its centre is a mean and needn't be a level. Weight in a distant band can pull a mark far out, and the centre too.", "Densities of states are of both spins, and are converged to about 5%, except beside narrow peaks and in dips. Those at the Fermi level are averaged over about 0.1 eV, so beside a steep edge they take in its tail.", "The rest of the states lies in shells that aren't named, such as most elements' outer s, or in no orbital, as between the atoms. Most metals' empty p shells aren't projected on, so their neighbours' counts and shares take in part of that weight.", "The d shell of Sc is wide enough to take in part of the neighbours' states, so its weight in the filled states and at the Fermi level can be too high.", "The remaining notes are on the crystal's structure and ground state.", "r²SCAN can give a metal moments that are too large, or that the real one lacks, and can choose the wrong order."], "caution": "The crystal's structure or ground state is in some doubt; see the notes after the results.", "structure": {"cell": {"a": 3.257, "c": 7.532}, "sites": [["Sc", "1a", 0, 0, 0], ["Mg", "1b", 0.5, 0.5, 0.2939], ["Zr", "1a", 0, 0, 0.5819], ["Ru", "1b", 0.5, 0.5, 0.7922]], "relaxed_in": "r²SCAN", "starting_structure": "a calculated one from the Alexandria database"}, "values": {"filled_shells": {"Sc 3d": {"electrons_per_atom": 1.9, "centre_eV": -1.84, "lower_mark_eV": -3.5, "upper_mark_eV": -0.3}, "Zr 4d": {"electrons_per_atom": 3.2, "centre_eV": -1.98, "lower_mark_eV": -3.7, "upper_mark_eV": -0.2}, "Ru 4d": {"electrons_per_atom": 7.4, "centre_eV": -2.52, "lower_mark_eV": -3.7, "upper_mark_eV": -1.4}}, "states_at_the_fermi_level_per_eV_per_atom": 0.45, "mean_states_per_eV_per_atom_in_ranges_from_the_fermi_level": {"−1.5 to 0 eV": 0.66, "−0.3 to 0 eV": 0.78, "0 to 0.3 eV": 0.49, "0 to 1.5 eV": 0.9}, "shares_at_the_fermi_level_percent": {"Zr 4d": 36, "Sc 3d": 22, "Ru 4d": 15, "the rest": 27}, "states_at_the_fermi_level_per_eV_per_atom_of_its_element": {"Sc 3d": 0.39, "Zr 4d": 0.66, "Ru 4d": 0.27}}, "ground_state": {"method": "r²SCAN", "program": "our DFT code", "energy_above_hull_meV_per_atom": 58, "magnetic_order": "antiferromagnetic", "kind_of_order_is_decided_in_this_method": false}, "notes_on_the_results": {"notes": ["Within 1.5 eV of the Fermi level the density of states, per eV and atom and averaged over about 0.1 eV, is highest (1.46) at +1.10 eV. Within 1.5 eV of the Fermi level it is lowest (0.40) at +0.05 eV.", "The remaining notes are on the crystal's structure and ground state.", "The magnetic order is undecided, since the lowest states are too close to rank with confidence."]}, "run_times": {"this_property": ["Our DFT code, r²SCAN single point with density of states (8 atoms, 363 k-points, 2,000-point k-mesh for the density of states, spin-polarised): 34 s on 16 vCPUs (AMD EPYC)."]}}